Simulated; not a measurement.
{"what": "The least recoil energy that knocks InF off a surface, as in sputtering and in the ion step of plasma atomic layer etching", "surface": "a rearranged form of amorphous InGaZnO₄ with OH, then modified (OH replaced by F: 4 in the cell, or 3.4 per nm²)", "kick": "It's given to the group InF, led by its In, along the outward normal. All its atoms get the same velocity, whereas a real collision usually hits one. Of a recoil of the In alone, only 86% would be the motion of the group as a whole, so its threshold could be quite different.", "series": "Other records change the material, its ending, the modifier, its coverage, the kicked atoms or the angle.", "method": "Born–Oppenheimer molecular dynamics in plane-wave PAW DFT, with r²SCAN in VASP, a cutoff of 400 eV and no dipole correction. It has Γ alone, Gaussian smearing of 0.08 eV, whose free energy it follows, and the PAW files F, Ga_d, H, In_d, O and Zn.", "search": "The kicked atoms are given one common velocity, and the rest start still, at 0 K. Velocity Verlet moves them on VASP's forces, with no thermostat and a time step that keeps each move under about 0.1 Å. As bonds stretch, the electrons are solved again from spin-polarised starts, and a lower state is taken. A trial near the threshold then goes back to about where that state became the lower. The energy that it still gains is added to the outward motion of the kicked atoms and their ligands. A trial ends once the leading atom has turned back, or has come clear, with whatever it carries, by 2.5 Å more than the covalent radii's sum and at least 4 Å, or by 0.8 Å less once it's over the whole slab and pulled by under 0.2 eV/Å. One that does neither in 1.6 ps or 700 steps, or that nears the slab's next image, counts as not leaving. One that is clear counts as leaving if it has energy to spare. That is its kinetic energy along the normal, less the binding that remains and the numerical drift of the total energy, of which a hot molecule, or one with atoms that weren't kicked, is charged only its rise's share. The binding comes from the slab and the fragment calculated apart, each neutral and as it stands. Kicks are tried until one that takes it off and one that doesn't lie within 6%. That assumes that a stronger kick never does less, which can fail where the atom runs into others or can take them with it. Where that seemed likely, a weaker kick was tried too.", "limits": "This is one site and one direction, and counts only the first flight. What leaves is taken to be neutral, and the electrons stay in their lowest state that was found. Their total spin is free to change, which a real flight may be too quick for, and would then cost more. There are no vibrations, which would spread the threshold, and no spin–orbit coupling, which would lower it for a heavy open-shell atom. It isn't the ion energy at which sputtering begins, since an ion passes on only part of its energy, and that has to be turned outwards.", "check_against_measurements": "Three thresholds in r²SCAN were checked against electron-beam damage. A threshold's largest part is the energy to free an atom, which was checked by 24 elements' cohesive energies, without zero-point or spin–orbit terms. In r²SCAN those are a mean of 0.36 eV (6%) off, and the differences between elements 0.51 eV (25%), of which 94% have the right sign. The three thresholds meet the marks that were set beforehand, and those differences miss theirs, of 20%. Neither check has a surface of this sort, so it's unchecked.", "slab": "Ga₁₂In₁₂Zn₁₂F₄H₁₀O₅₁, over 116 Å². The slab was cut from a glass that the learned potential PET-MAD-S 1.6 quenched from the melt, and that r²SCAN+rVV10 relaxed to zero stress. Its lower part is held, and carries three split water molecules. That potential placed the water, and annealed the slab, and r²SCAN+rVV10 then chose among several forms. This is one patch of 1.2 nm² of one glass, whose sites differ from each other and from other patches'. All that, and any count in its name, describes the surface as it was first made. A further search with nothing added, on learned potentials and then in DFT, found a rearranged form, which is the start here. Its energy against the first, in eV a cell, is -0.44 in r²SCAN+rVV10, -0.20 in RPBE and -0.43 in rev-vdW-DF2. Back bonds broken: 3 Ga–O, 2 In–O and 1 Zn–O. New ones: 2 In–O, 1 Ga–O and 1 Zn–O. A real surface needn't have this form. The modified layer is the lowest, in r²SCAN+rVV10 in our DFT code, of those that learned potentials proposed after 5,079 trial structures. A plasma leaves a layer that is less ordered, and often thicker. Its lattice is r²SCAN+rVV10's, from our DFT code. Its free atoms were relaxed in r²SCAN in VASP, to a largest force of 0.04 eV/Å.", "threshold_in_r²SCAN": {"eV": 8.75, "between_eV": [8.492, 8.959], "found": "where the spare energy vanishes, by interpolation", "the_In_leaves_just_above_it_as": "InF₂(OH)", "note": "After a kick of 8.492 eV, InF₂(OH) comes clear, but too slowly along the normal to get away. It then still has 0.5 eV of sideways motion, and wasn't followed further, so it might bounce off, and a kick under this threshold remove it in the end."}, "the_kicked_atoms": {"about": "In r²SCAN, before the kick. Bonds are judged by distance, up to 1.25 times the covalent radii's sum, but none is counted between a compound's cations, and only one for an H on a non-metal. Bader's charges scatter by about 0.1 e between like atoms.", "kicked_mass_Da": 133.8, "depth_of_the_In_under_the_highest_atom_Å": 1.99, "bonds_to_the_rest_Å": {"In–O": [2.18, 2.2, 2.2, 2.25], "In–F": [2.19]}, "bonds_within_the_group_Å": {"In–F": [2.01]}, "in_the_way": "Going straight, a kicked In would pass 1.90 Å from O 96. They're 2.20 Å apart at rest, and their covalent radii sum to 2.08. That atom is carried off too.", "Bader_charges_e": {"the_kicked_In": 2.01, "the_whole_group": 1.27, "mean_of_the_atoms_that_hold_it": {"F": -0.74, "O": -1.28}}, "the_slab's_gap_on_these_k_points_eV": 1.98}, "frozen_removal_energy": {"about": "The energy to take the kicked atoms far away with every atom frozen, theirs and the slab's, as single points on the r²SCAN structure. The slab and the free atoms are each neutral, and each the lowest that a few starting spins led to. The other methods start from r²SCAN's electronic states, and only rVV10 has long-range dispersion. Nothing relaxes, so it's more than a desorption energy.", "eV": {"r²SCAN": 8.19, "r²SCAN+rVV10": 8.53, "PBEsol": 7.72, "RPBE": 6.03, "HSE06": 8.35}, "the_methods": "agree that it costs energy", "spread_eV": 2.5, "spread_%_of_r²SCAN's": 30.6, "moments_in_r²SCAN_μB": {"free InF": 0, "the slab that is left": 2.0}}, "trials_in_r²SCAN": [{"kick_eV": 8.492, "outcome": "InF₂(OH) comes clear, but would fall back", "after_fs": 1005, "steps_calculated": 670, "highest_rise_of_the_group's_centre_Å": 6.19, "spare_eV": -0.11, "drift_of_the_total_energy_%_of_the_kick": 13.0}, {"kick_eV": 8.959, "outcome": "InF₂(OH) leaves", "after_fs": 537, "steps_calculated": 358, "highest_rise_of_the_group's_centre_Å": 5.75, "binding_that_remains_eV": 0.11, "spare_eV": 0.09, "drift_of_the_total_energy_%_of_the_kick": 6.6}, {"kick_eV": 9.452, "outcome": "InF₂(OH) leaves", "after_fs": 426, "steps_calculated": 284, "highest_rise_of_the_group's_centre_Å": 5.65, "binding_that_remains_eV": 0.07, "spare_eV": 0.51, "drift_of_the_total_energy_%_of_the_kick": 5.2}, {"kick_eV": 10.33, "outcome": "InF₂(OH) leaves", "after_fs": 321, "steps_calculated": 214, "highest_rise_of_the_group's_centre_Å": 5.56, "binding_that_remains_eV": 0.06, "spare_eV": 1.23, "drift_of_the_total_energy_%_of_the_kick": 4.1}, {"kick_eV": 11.77, "outcome": "InF₂(OH) leaves", "after_fs": 247, "steps_calculated": 165, "highest_rise_of_the_group's_centre_Å": 5.43, "kinetic_energy_along_the_normal_eV": 2.66, "binding_that_remains_eV": 0.11, "spare_eV": 2.4, "drift_of_the_total_energy_%_of_the_kick": 3.5}], "the_slowest_flight_that_left": {"about": "In r²SCAN, after the kick of 8.959 eV. The rise, the kinetic energy and the pull are along the normal, for the centre of mass of the kicked atoms with any ligands that hung on them, less any that have broken away. Their moment is that within the PAW spheres, which hold only part of it.", "columns": ["fs", "rise_Å", "kinetic_energy_eV", "the_cell's_potential_energy_eV", "pull_back_eV_per_Å", "moment_μB"], "rows": [[14.8, 0.52, 7.88, 0.96, 3.4, 0.0], [31.3, 1.04, 6.11, 2.2, 3.19, 0.0], [47.8, 1.5, 4.7, 3.36, 3.12, 0.0], [70.3, 2.03, 3.05, 4.28, 2.94, 0.0], [95.8, 2.51, 1.9, 5.29, 2.2, 0.0], [133.3, 3.01, 0.74, 6.19, 1.87, 0.0], [193.3, 3.5, 0.24, 6.23, 0.72, 0.0], [269.8, 4.01, 0.46, 5.98, -0.63, 0.0], [335.8, 4.51, 0.34, 6.84, 1.45, 0.0], [421.3, 5.0, 0.25, 6.54, 0.0], [497.8, 5.5, 0.39, 6.42, 0.82, 0.0]], "hardest_pull_eV_per_Å": 3.52, "at_a_rise_of_Å": 0.62, "as_InF₂(OH)_comes_clear": {"angle_from_the_normal_deg": 43, "kinetic_energy_of_its_sideways_motion_eV": 0.26, "kinetic_energy_of_its_rotation_and_vibration_eV": 0.66, "kinetic_energy_of_the_slab_eV": 1.28, "largest_move_of_an_atom_of_the_slab_Å": 1.13}}, "tests_of_the_method": {"The frozen removal energy in r²SCAN on a shifted 2×2 mesh": {"eV": 8.23, "difference_eV": 0.04, "difference_%": 0.5}}, "structure": {"about": "In Å, with atoms counted from 0.", "cell": [[10.829, 0.0, 0.0], [0.318, 10.751, 0.0], [0.0, 0.0, 25.8]], "symbols": ["O", "O", "Zn", "Zn", "O", "In", "In", "O", "O", "O", "Zn", "O", "O", "In", "Ga", "Ga", "O", "O", "O", "O", "O", "Zn", "O", "In", "In", "O", "O", "O", "O", "In", "O", "In", "Zn", "O", "Ga", "Zn", "In", "O", "Zn", "O", "O", "H", "H", "O", "H", "H", "O", "H", "H", "In", "O", "O", "O", "O", "Ga", "O", "O", "Zn", "O", "O", "Ga", "O", "O", "O", "Ga", "Ga", "In", "Zn", "Zn", "In", "In", "Ga", "O", "O", "O", "Ga", "O", "O", "Zn", "Zn", "O", "O", "O", "O", "Ga", "Ga", "Ga", "O", "O", "O", "O", "O", "F", "F", "H", "H", "O", "H", "F", "F", "H"], "positions": [[8.868, 9.608, 3.05], [4.489, 2.702, 5.114], [3.717, 7.121, 3.902], [6.086, 3.032, 4.03], [6.423, 4.947, 3.963], [3.377, 4.463, 5.578], [2.622, 1.39, 5.402], [1.716, 3.176, 5.243], [3.888, 10.652, 4.162], [0.259, 7.92, 5.051], [0.766, 6.134, 4.088], [2.601, 5.678, 4.016], [10.501, 5.272, 5.447], [7.698, 0.346, 4.124], [4.83, 9.322, 5.173], [9.493, 8.29, 4.071], [5.386, 7.717, 4.442], [3.435, 8.628, 6.243], [8.09, 4.944, 6.619], [6.345, 10.305, 5.376], [8.415, 7.617, 5.45], [1.709, 9.127, 5.236], [9.246, 10.39, 5.787], [6.727, 6.307, 5.645], [10.23, 7.105, 6.838], [7.258, 2.042, 5.269], [2.184, 5.177, 7.183], [3.678, 0.929, 7.12], [9.913, 2.411, 6.734], [0.573, 3.853, 6.89], [4.987, 5.459, 6.582], [7.68, 9.351, 6.783], [4.381, 7.154, 7.381], [0.994, 0.127, 5.881], [10.218, 0.599, 6.681], [8.079, 2.971, 6.749], [5.629, 1.426, 6.6], [6.286, 7.765, 7.385], [2.419, 8.978, 7.968], [6.467, 2.804, 7.964], [10.09, 6.826, 2.95], [9.985, 6.903, 2.0], [9.552, 5.044, 5.396], [6.706, 1.677, 2.732], [6.159, 1.301, 2.038], [6.772, 5.285, 3.134], [2.513, 8.651, 3.381], [1.832, 8.44, 2.737], [3.297, 10.146, 3.561], [2.409, 5.454, 9.25], [0.561, 8.527, 7.814], [3.36, 7.427, 8.95], [10.414, 5.438, 8.218], [7.184, 5.72, 9.23], [10.295, 9.282, 9.125], [8.777, 8.283, 8.463], [6.614, 0.113, 8.014], [5.831, 4.638, 8.199], [2.821, 10.231, 9.361], [1.439, 2.21, 8.15], [2.863, 1.183, 8.753], [9.862, 0.299, 8.54], [3.499, 1.933, 10.323], [8.816, 3.007, 9.36], [8.813, 4.882, 8.911], [7.106, 7.547, 9.059], [7.335, 1.43, 9.416], [4.162, 8.649, 10.269], [9.448, 0.652, 11.996], [1.959, 2.523, 11.859], [10.695, 2.159, 9.457], [4.692, 3.291, 10.683], [8.296, 8.065, 11.888], [0.389, 1.129, 11.195], [10.246, 6.47, 12.843], [7.819, 3.734, 11.702], [7.963, 0.049, 10.88], [1.08, 3.897, 10.407], [10.252, 8.347, 12.365], [1.819, 10.213, 11.171], [6.441, 2.783, 10.899], [6.11, 8.59, 10.193], [9.189, 5.035, 10.916], [11.1, 8.975, 10.737], [8.445, 6.296, 12.304], [7.163, 9.444, 11.48], [0.187, 5.2, 11.587], [7.212, 5.084, 12.752], [8.953, 2.493, 12.518], [14.023, 9.029, 11.87], [4.338, 4.631, 9.512], [1.398, 6.431, 10.823], [5.982, 9.998, 12.69], [2.74, 11.63, 12.925], [14.578, 9.487, 12.523], [1.131, 7.376, 10.722], [0.612, 3.866, 12.972], [0.767, 4.237, 13.852], [3.741, 3.725, 12.255], [9.831, -0.711, 13.302], [9.737, 2.949, 12.888]], "held_atoms": [0, 1, 2, 3, 4, 5, 6, 7, 8, 9, 10, 11, 12, 13, 14, 15, 16, 17, 18, 19, 20, 21, 22, 23, 24, 25, 26, 27, 28, 29, 30, 31, 32, 33, 34, 35, 36, 37, 38, 39, 40, 41, 42, 43, 44, 45, 46, 47, 48], "kicked_atoms": [69, 93], "direction_of_the_kick": [0, 0, 1], "moves_of_over_0.2_Å_by_the_end_of_the_trial_at_8.959_eV": {"Zn 57": [0.21, 0.1, -0.13], "O 59": [0.18, 0.29, 0.5], "O 62": [0.86, -0.65, -0.36], "O 63": [0.38, -0.05, 0.07], "Ga 64": [0.15, -0.06, 0.15], "In 66": [0.53, -0.21, -0.19], "Zn 67": [0.12, 0.28, -0.15], "Zn 68": [0.23, 0.06, 0.35], "In 69": [-1.67, 0.58, 5.88], "In 70": [0.39, 0.35, 0.78], "Ga 71": [0.48, -0.44, -0.58], "O 72": [0.18, -0.09, -0.18], "O 73": [0.11, -0.04, 0.52], "O 74": [0.25, 0.05, 0.18], "Ga 75": [0.04, -0.04, 0.23], "O 76": [0.22, 0.08, 0.15], "O 77": [0.29, 0.27, 0.51], "Zn 79": [0.16, 0.24, 0.2], "O 80": [0.38, -0.03, -0.09], "O 82": [0.22, 0.0, 0.09], "O 83": [0.17, 0.15, 0.05], "Ga 84": [0.28, -0.02, 0.04], "Ga 85": [0.22, 0.01, -0.08], "Ga 86": [0.22, 0.36, -0.04], "O 87": [0.32, 0.05, 0.2], "O 88": [-0.06, 0.03, 0.3], "O 89": [0.21, 0.36, -0.04], "O 90": [0.12, -0.18, 0.03], "O 91": [0.23, 0.3, 0.04], "F 92": [0.33, -0.07, 0.02], "F 93": [-0.16, 2.26, 4.97], "H 94": [0.33, 0.19, -0.06], "H 95": [0.31, 0.31, -0.01], "O 96": [-1.37, -2.01, 3.59], "H 97": [-1.05, -3.19, 2.48], "F 98": [-4.58, 0.44, 6.85], "F 99": [0.24, -0.1, 0.18], "H 100": [-0.45, -0.06, 0.73]}}, "run_times": ["r²SCAN relaxation in VASP (101 atoms): 886 s on 32 vCPUs (AMD EPYC).", "single point in VASP (r²SCAN), 9 runs (96 to 101 atoms): 260 to 787 s each on 32 vCPUs (AMD EPYC, Intel Xeon).", "single points of a free atom or molecule in VASP, in several spin states (r²SCAN), 6 runs (2 to 5 atoms): 65 to 208 s each on 16 vCPUs (AMD EPYC, Intel Xeon).", "a leg of a r²SCAN trajectory in VASP, 21 runs (101 atoms): 271 to 4,822 s each on 32 vCPUs (AMD EPYC, Intel Xeon).", "single points in VASP (r²SCAN, r²SCAN+rVV10, PBEsol, RPBE), 2 runs (99 to 101 atoms): 224 to 541 s each on 32 vCPUs (AMD EPYC).", "single points of a free atom or molecule in VASP, in several spin states (r²SCAN, r²SCAN+rVV10, PBEsol, RPBE) (2 atoms): 76 s on 16 vCPUs (AMD EPYC).", "r²SCAN single point in VASP, with Bader's charges by critic2 (101 atoms): 176 s on 32 vCPUs (AMD EPYC).", "single points in VASP (r²SCAN, HSE06), 2 runs (99 to 101 atoms): 563 to 2,006 s each on 32 vCPUs (AMD EPYC).", "single points of a free atom or molecule in VASP, in several spin states (r²SCAN, HSE06) (2 atoms): 87 s on 16 vCPUs (AMD EPYC)."]}